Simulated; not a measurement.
{"formula": "ZnSeO3", "space_group": "Pbca", "property": "Bader charges", "method": {"name": "r²SCAN, with Bader's analysis of the density", "program": "our DFT code", "known_error": "In our tests on over 100 crystals, our DFT code's and VASP's mean charges of an element differed by 0.01 e in the median, and by about 0.3 e at most, in perchlorates, where our DFT code's match a calculation with all the electrons."}, "notes": ["A Bader charge is not an oxidation state: in a salt it's usually smaller, and in an alloy it also counts how the atoms share the space.", "Our own script averages the atoms' charges, and gives any maximum of the density on a bond between two like atoms of a non-metal or metalloid to those atoms.", "The remaining notes are on the crystal's structure and ground state.", "The gap in r²SCAN is typically 20 to 30% too narrow, by our tests."], "caution": "The crystal's structure or ground state is in some doubt; see the notes after the results.", "values": {"mean_charges_e": {"Zn": 1.4, "Se": 2.1, "O": -1.17}, "mean_basin_volumes_Å3": {"Zn": 10.2, "Se": 15.0, "O": 14.1}}, "structure": {"cell": {"a": 6.222, "b": 11.983, "c": 7.246}, "sites": [["Zn", "8c", 0.1344, 0.0953, 0.1083], ["Se", "8c", 0.1098, 0.1425, 0.5439], ["O", "8c", 0.0185, 0.5933, 0.153], ["O", "8c", 0.1585, 0.5654, 0.5292], ["O", "8c", 0.1996, 0.233, 0.9666]], "relaxed_in": "r²SCAN", "starting_structure": "a measured one from the Crystallography Open Database"}, "ground_state": {"method": "r²SCAN", "program": "our DFT code", "energy_above_hull_meV_per_atom": 0, "magnetic_order": "none"}, "notes_on_the_results": {"notes": ["The remaining notes are on the crystal's structure and ground state.", "Only estimates put some other structures of this formula higher, so one may still be lower. They rest partly on a stored DFT result in our DFT code's r²SCAN+rVV10, shifted by a fit to the scale of our DFT code's r²SCAN, and partly on a structure that a learned potential relaxed, and DFT didn't."]}, "run_times": {"this_property": ["Our DFT code, r²SCAN single point with Bader charges (40 atoms, 90 k-points): 21 s on 16 vCPUs (AMD EPYC)."]}}